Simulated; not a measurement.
{"formula": "C14H14Cl4O", "space_group": "P-1", "property": "Bader charges", "method": {"name": "r²SCAN+rVV10, with Bader's analysis of the density", "program": "our DFT code", "known_error": "In our tests on over 100 crystals, our DFT code's and VASP's mean charges of an element differed by 0.01 e in the median, and by about 0.3 e at most, in perchlorates, where our DFT code's match a calculation with all the electrons."}, "notes": ["Sites are numbered by element in the order of the structure's list, and are given only where an element's atoms differ by 0.05 e or more.", "A Bader charge is not an oxidation state: in a salt it's usually smaller, and in an alloy it also counts how the atoms share the space.", "Our own script averages the atoms' charges, and gives any maximum of the density on a bond between two like atoms of a non-metal or metalloid to those atoms.", "The remaining notes are on the crystal's structure and ground state.", "In a crystal of molecules, the gap in r²SCAN+rVV10 was typically 35 to 45% narrower than by G₀W₀ in our tests."], "structure": {"cell": {"a": 6.428, "b": 8.648, "c": 11.657, "alpha": 89.19, "beta": 85.07, "gamma": 89.35}, "sites": [["C", "2i", 0.0166, 0.4829, 0.1987], ["C", "2i", 0.0463, 0.1779, 0.2287], ["C", "2i", 0.0588, 0.4477, 0.3223], ["C", "2i", 0.0768, 0.2658, 0.3424], ["C", "2i", 0.2152, 0.4698, 0.1203], ["C", "2i", 0.2589, 0.1786, 0.1569], ["C", "2i", 0.282, 0.5098, 0.3344], ["C", "2i", 0.3092, 0.2375, 0.3676], ["C", "2i", 0.3251, 0.6254, 0.134], ["C", "2i", 0.3314, 0.6563, 0.2635], ["C", "2i", 0.3556, 0.3398, 0.1636], ["C", "2i", 0.3947, 0.0778, 0.3361], ["C", "2i", 0.407, 0.0605, 0.2047], ["C", "2i", 0.408, 0.3684, 0.2921], ["H", "2i", 0.0636, 0.5021, 0.6188], ["H", "2i", 0.0733, 0.7641, 0.8174], ["H", "2i", 0.1823, 0.4521, 0.0312], ["H", "2i", 0.2179, 0.7458, 0.292], ["H", "2i", 0.2428, 0.718, 0.0911], ["H", "2i", 0.3033, 0.5308, 0.4245], ["H", "2i", 0.294, -0.0094, 0.3798], ["H", "2i", 0.3668, 0.9441, 0.1811], ["H", "2i", 0.4242, 0.6225, 0.702], ["H", "2i", 0.4357, 0.9171, 0.8347], ["H", "2i", 0.4853, 0.6975, 0.2808], ["H", "2i", 0.4833, 0.6167, 0.0919], ["H", "2i", 0.4511, 0.936, 0.6327], ["H", "2i", 0.5018, 0.3389, 0.1083], ["O", "2i", 0.1516, 0.4742, 0.831], ["Cl", "2i", 0.0495, 0.0155, 0.751], ["Cl", "2i", 0.1122, 0.7926, 0.5456], ["Cl", "2i", 0.2203, 0.1346, 0.0096], ["Cl", "2i", 0.3447, 0.2669, 0.5178]], "relaxed_in": "r²SCAN+rVV10", "starting_structure": "a measured one from the Crystallography Open Database"}, "values": {"mean_charges_e": {"C": 0.11, "H": 0.05, "O": -1.2, "Cl": -0.26}, "charges_of_unlike_sites_e": {"C1": 1.01, "C2": 0.12, "C3": -0.04, "C4": 0.14, "C5": -0.03, "C6": 0.14, "C7": 0.03, "C8": 0.13, "C9": 0.0, "C10": 0.0, "C11": 0.01, "C12": 0.01, "C13": 0.02, "C14": 0.01, "H1": 0.08, "H2": 0.08, "H3": 0.09, "H4": 0.02, "H5": 0.02, "H6": 0.05, "H7": 0.04, "H8": 0.05, "H9": 0.06, "H10": 0.03, "H11": 0.03, "H12": 0.04, "H13": 0.07, "H14": 0.04}, "mean_basin_volumes_Å3": {"C": 7.1, "H": 6.2, "O": 19.3, "Cl": 28.3}}, "ground_state": {"method": "r²SCAN+rVV10", "program": "our DFT code", "energy_above_hull_meV_per_atom": 161, "magnetic_order": "none"}, "run_times": {"this_property": ["Our DFT code, r²SCAN+rVV10 single point with Bader charges (66 atoms, 72 k-points): 32 s on 16 vCPUs (AMD EPYC)."]}}